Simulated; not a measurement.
{"formula": "NiCu5Al2", "space_group": "Pbam", "property": "orbital make-up of the electronic states", "method": {"name": "r²SCAN, with Löwdin's projections of the states", "program": "our DFT code", "known_error": "In our tests on 61 crystals, our DFT code and VASP agreed within 0.05 eV on a centre and 1 point on a share nine times in ten, but another choice of orbitals often changes a share by 10 to 60% of itself, and typically moves a centre by 0.1 eV, or by 0.3 for an early metal's d and 0.7 for a metal's p."}, "notes": ["Our DFT code projects the states on free atoms' orbitals, made orthogonal by Löwdin's method, and our own script averages over energy, so counts and shares are approximate.", "A shell's centre is the mean energy of the middle 80% of its filled states, over all its element's atoms, and its marks are the means around their 10% and 90% points. Its count includes its share of the bonds, so a formally empty shell has one too.", "Energies are from the Fermi level, and states are counted down to −12 eV, or −17 for Al 3p. A shell may have gaps between its marks, so its centre is a mean and needn't be a level. Weight in a distant band can pull a mark far out, and the centre too.", "Densities of states are of both spins, and are converged to about 5%, except beside narrow peaks and in dips. Those at the Fermi level are averaged over about 0.1 eV, so beside a steep edge they take in its tail.", "The rest of the states lies in shells that aren't named, such as most elements' outer s, or in no orbital, as between the atoms. Most metals' empty p shells aren't projected on, so their neighbours' counts and shares take in part of that weight."], "structure": {"cell": {"a": 5.122, "b": 10.258, "c": 3.61}, "sites": [["Ni", "2a", 0, 0, 0], ["Cu", "2c", 0, 0.5, 0], ["Cu", "4g", 0.0148, 0.2509, 0], ["Cu", "4h", 0.2386, 0.6278, 0.5], ["Al", "4h", 0.2311, 0.8805, 0.5]], "relaxed_in": "r²SCAN", "starting_structure": "a calculated one from the Alexandria database"}, "values": {"filled_shells": {"Ni 3d": {"electrons_per_atom": 9.0, "centre_eV": -1.94, "lower_mark_eV": -3.9, "upper_mark_eV": -1.0}, "Cu 3d": {"electrons_per_atom": 9.7, "centre_eV": -3.56, "lower_mark_eV": -4.9, "upper_mark_eV": -2.3}, "Al 3p": {"electrons_per_atom": 2.6, "centre_eV": -4.27, "lower_mark_eV": -7.8, "upper_mark_eV": -0.6}}, "states_at_the_fermi_level_per_eV_per_atom": 0.37, "mean_states_per_eV_per_atom_in_ranges_from_the_fermi_level": {"−1.5 to 0 eV": 0.51, "−0.3 to 0 eV": 0.37, "0 to 0.3 eV": 0.35, "0 to 1.5 eV": 0.27}, "shares_at_the_fermi_level_percent": {"Al 3p": 35, "Ni 3d": 22, "Cu 3d": 19, "the rest": 24}, "states_at_the_fermi_level_per_eV_per_atom_of_its_element": {"Ni 3d": 0.65, "Cu 3d": 0.11, "Al 3p": 0.52}}, "ground_state": {"method": "r²SCAN", "program": "our DFT code", "energy_above_hull_meV_per_atom": 37, "magnetic_order": "none"}, "notes_on_the_results": {"notes": ["Within 1.5 eV of the Fermi level the density of states, per eV and atom and averaged over about 0.1 eV, is highest (1.32) at the lower end of that range. Within 1.5 eV of the Fermi level it is lowest (0.20) at the upper end of that range."]}, "run_times": {"this_property": ["Our DFT code, r²SCAN single point with density of states (16 atoms, 280 k-points, 1,638-point k-mesh for the density of states): 37 s on 16 vCPUs (AMD EPYC)."]}}